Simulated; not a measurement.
{"formula": "Sc2Au3Al5", "space_group": "Cmc2_1", "property": "relaxed structure and formation energy", "method": {"name": "r²SCAN", "program": "our DFT code", "known_error": "On alloys and other crystals with few anions or none in our tests, it missed measured formation enthalpies by 0.05 eV per atom and volumes by 1.5% on average. Its competing phases and elements may have used any of our builds. Put on one zero, their energies agreed within 0.13 meV per atom in nine of ten, but about one magnetic run in fifty ended in another state."}, "notes": ["A learned potential took the relaxation's first steps, and DFT finished it. No distortion of lower symmetry was looked for, except any that an order of spins or orbitals brings, so the crystal may be unstable against one.", "The values with spin–orbit coupling rest on a further run, with no atom moved. All the others leave it out. In our tests on six compounds, our DFT code and VASP differed by 0.01 eV per atom on average in the coupling's effect on the formation energy.", "The hull is built from a list of measured and predicted phases of these elements, in the same method. Most of those were relaxed by a learned potential and then loosely by DFT, which in a few left the potential's cell as it was.", "In our tests the cohesive energies of 22 transition metals missed by 0.4 eV per atom on average, and a compound carries its elements' errors in proportion.", "The states at the Fermi level are averaged over about 0.1 eV.", "A label such as Sc1 counts that element's sites, in the structure's order.", "The formation energy is relative to hcp Sc (ferromagnetic in r²SCAN, unlike the real metal; the moments lower that metal by about 40 meV per Sc atom), fcc Au and fcc Al.", "Our list of phases has no other structure of this formula, so none was compared."], "structure": {"cell": {"a": 4.21, "b": 24.583, "c": 6.856}, "sites": [["Sc", "4a", 0, 0.0192, 0], ["Sc", "4a", 0, 0.3259, 0.0226], ["Au", "4a", 0, 0.1076, 0.7469], ["Au", "4a", 0, 0.2738, 0.546], ["Au", "4a", 0, 0.4516, 0.7746], ["Al", "4a", 0, 0.1009, 0.3643], ["Al", "4a", 0, 0.2068, 0.8368], ["Al", "4a", 0, 0.2087, 0.2487], ["Al", "4a", 0, 0.3792, 0.4935], ["Al", "4a", 0, 0.4476, 0.1591]], "relaxed_in": "r²SCAN", "before_relaxation": {"source": "a calculated one from the Alexandria database", "space_group": "Cmc2_1", "cell": {"a": 4.258, "b": 24.745, "c": 6.856}, "sites": [["Sc", "4a", 0, 0.0188, 0], ["Sc", "4a", 0, 0.3266, 0.0207], ["Au", "4a", 0, 0.1077, 0.7454], ["Au", "4a", 0, 0.2743, 0.5402], ["Au", "4a", 0, 0.4517, 0.7783], ["Al", "4a", 0, 0.1014, 0.3577], ["Al", "4a", 0, 0.2073, 0.8316], ["Al", "4a", 0, 0.2077, 0.2437], ["Al", "4a", 0, 0.38, 0.4953], ["Al", "4a", 0, 0.4481, 0.1639]]}}, "values": {"formation_energy_eV_per_atom": -0.665, "energy_above_hull_meV_per_atom": 0, "cohesive_energy_eV_per_atom": 4.29, "band_gap_eV": 0.0, "states_at_fermi_level_per_eV_per_atom": 0.28, "unenhanced_sommerfeld_coefficient_mJ_per_K2_per_mol_of_atoms": 0.66, "density_g_per_cm3": 7.64, "volume_Å3_per_atom": 17.74, "magnetic_order": "none", "formation_energy_with_spin_orbit_eV_per_atom": -0.703, "band_gap_with_spin_orbit_eV": 0.0, "states_at_fermi_level_with_spin_orbit_per_eV_per_atom": 0.28, "dimensions_of_bonding": 3, "is_polar": true, "nearest_neighbours_Å": {"Au–Al": 2.52, "Sc–Au": 2.78, "Sc–Al": 2.95}, "neighbours": {"Sc1": "5 Au (1 at 2.78, 2 at 2.91 and 2 at 3.10 Å), 8 Al at 2.95 to 3.27 Å and 2 Sc at 3.56 Å [1 more Au at 3.55 Å]", "Sc2": "10 Al at 2.95 to 3.49 Å and 4 Au (2 at 3.08 and 2 at 3.23 Å)", "Au1": "6 Al at 2.52 to 2.72 Å and 3 Sc (1 at 2.78 and 2 at 3.08 Å)", "Au2": "7 Al (2 at 2.56, 4 at 2.59 and 1 at 2.62 Å) and 2 Sc at 3.23 Å", "Au3": "5 Al at 2.54 to 2.64 Å and 4 Sc (2 at 2.91 and 2 at 3.10 Å)", "Al1": "3 Au (2 at 2.54 and 1 at 2.63 Å), 3 Al (1 at 2.76 and 2 at 3.15 Å) and 4 Sc (2 at 2.97, 1 at 3.09 and 1 at 3.21 Å)", "Al2": "4 Au (1 at 2.52 and 3 at 2.59 Å), 5 Al (1 at 2.82, 2 at 3.02 and 2 at 3.17 Å) and 3 Sc (2 at 3.12 and 1 at 3.19 Å)", "Al3": "3 Au (2 at 2.56 and 1 at 2.59 Å), 4 Al (1 at 2.76, 1 at 2.82 and 2 at 3.02 Å) and 3 Sc (2 at 2.95 and 1 at 3.27 Å)", "Al4": "4 Au (2 at 2.62 and 2 at 2.72 Å), 7 Al at 2.84 to 3.49 Å and 3 Sc (2 at 3.27 and 1 at 3.49 Å)", "Al5": "4 Au (2 at 2.58, 1 at 2.60 and 1 at 2.64 Å), 3 Al (1 at 2.84 and 2 at 3.15 Å) and 5 Sc (2 at 2.95, 1 at 3.13 and 2 at 3.25 Å)"}, "lowest_mixture_of_other_formulas": [{"formula": "ScAuAl", "space_group": "P-62c", "share_of_atoms": 0.525, "formation_energy_eV_per_atom": -0.824, "structure_is_from": "the Materials Project"}, {"formula": "AuAl2", "space_group": "Fm-3m", "share_of_atoms": 0.375, "formation_energy_eV_per_atom": -0.483, "structure_is_from": "the Materials Project"}, {"formula": "ScAl3", "space_group": "Pm-3m", "share_of_atoms": 0.1, "formation_energy_eV_per_atom": -0.481, "structure_is_from": "the Materials Project"}], "energy_above_that_mixture_meV_per_atom": -4}, "notes_on_the_results": {"notes": ["The relaxed crystal is itself among the listed phases, one from Alexandria.", "No lower state came from starting with parallel or opposed spins.", "Its electrons could fill whole bands, but these overlap the next by at least 1.90 eV."]}, "run_times": {"relaxation_and_ground_state": ["The learned potential PET-MAD, first guess at the structure, which DFT may not use (20 atoms): 10 s on 4 vCPUs (Intel Xeon).", "Our DFT code, r²SCAN single point, 9 runs (20 atoms): from 24 s (192 k-points, light settings) to 2.9 min (288 k-points) on 4 vCPUs, summing to 9.2 min.", "Our DFT code, r²SCAN single point, 3 runs (spin-polarised, light settings): from 3 s (20 atoms, 135 k-points) to 5 s (40 atoms, 60 k-points) on one H100 GPU, summing to 11 s.", "Our DFT code, r²SCAN single point (40 atoms, 96 k-points, spin-polarised, light settings): 2.4 min on 16 vCPUs (AMD EPYC).", "Our DFT code, r²SCAN relaxation (20 atoms, 120 k-points, 5 steps): 94 s on 4 vCPUs (Intel Xeon 6975P-C).", "Our DFT code, r²SCAN single point with band energies (20 atoms, 120 k-points, bands at 125 k-points): 4 s on one H100 GPU.", "Our DFT code, r²SCAN single point with density of states (20 atoms, 100 k-points, 800-point k-mesh for the density of states): 4 s on one H100 GPU.", "Our DFT code, r²SCAN+SOC single point with density of states (20 atoms, 100 k-points, 800-point k-mesh for the density of states): 94 s on 16 vCPUs (AMD EPYC).", "Together these used 1.8 vCPU-hours and 19 s of an H100."]}}